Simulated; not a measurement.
{"formula": "RbCrCl3", "space_group": "P-1", "property": "Bader charges", "method": {"name": "r²SCAN+U+rVV10 (U = 1 eV on Cr), with Bader's analysis of the density", "program": "our DFT code", "known_error": "In our tests on over 100 crystals, our DFT code's and VASP's mean charges of an element differed by 0.01 e in the median, and by about 0.3 e at most, in perchlorates, where our DFT code's match a calculation with all the electrons."}, "notes": ["A Bader charge is not an oxidation state: in a salt it's usually smaller, and in an alloy it also counts how the atoms share the space.", "Our own script averages the atoms' charges, and gives any maximum of the density on a bond between two like atoms of a non-metal or metalloid to those atoms.", "The remaining notes are on the crystal's structure and ground state.", "In our tests on five chlorides and bromides, the gap in r²SCAN with a U was up to 1.5 eV too narrow.", "r²SCAN+U+rVV10 can choose the wrong magnetic order, or give one to a crystal that really has none.", "With a U, an order of the d orbitals can distort a crystal far more than it really does."], "values": {"mean_charges_e": {"Rb": 0.88, "Cr": 1.36, "Cl": -0.75}, "mean_basin_volumes_Å3": {"Rb": 28.1, "Cr": 11.3, "Cl": 30.1}}, "structure": {"cell": {"a": 6.209, "b": 6.907, "c": 6.92, "alpha": 61.02, "beta": 89.94, "gamma": 87.79}, "sites": [["Rb", "2i", 0.246, 0.6665, 0.6636], ["Cr", "1a", 0, 0, 0], ["Cr", "1d", 0.5, 0, 0], ["Cl", "2i", 0.1975, 0.165, 0.6652], ["Cl", "2i", 0.2419, 0.1585, 0.1563], ["Cl", "2i", 0.3103, 0.6648, 0.1636]], "relaxed_in": "r²SCAN+U+rVV10 (U = 1 eV on Cr)", "starting_structure": "a calculated one from the Materials Project"}, "ground_state": {"method": "r²SCAN+U+rVV10", "program": "our DFT code", "energy_above_hull_meV_per_atom": 0, "magnetic_order": "antiferromagnetic"}, "notes_on_the_results": {"notes": ["The remaining notes are on the crystal's structure and ground state.", "The crystal's relaxation began in space group C2/m with 10 atoms in the primitive cell, and didn't keep that symmetry."]}, "run_times": {"this_property": ["Our DFT code, r²SCAN+U+rVV10 single point with Bader charges (20 atoms, 72 k-points, spin-polarised): 51 s on 16 vCPUs (AMD EPYC)."]}}